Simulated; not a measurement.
{"formula": "HgCdS2", "space_group": "R3m", "property": "orbital make-up of the electronic states", "method": {"name": "r²SCAN+rVV10, with Löwdin's projections of the states", "program": "our DFT code", "known_error": "In our tests on 61 crystals, our DFT code and VASP agreed within 0.05 eV on a centre and 1 point on a share nine times in ten, but another choice of orbitals often changes a share by 10 to 60% of itself, and typically moves a centre by 0.1 eV, or by 0.3 for an early metal's d and 0.7 for a metal's p."}, "notes": ["Our DFT code projects the states on free atoms' orbitals, made orthogonal by Löwdin's method, and our own script averages over energy, so counts and shares are approximate.", "A shell's centre is the mean energy of the middle 80% of its filled states, over all its element's atoms, and its marks are the means around their 10% and 90% points. Its count includes its share of the bonds, so a formally empty shell has one too.", "In our tests against measurement (in arXiv:1505.05245 and arXiv:2007.11150), r²SCAN put the d states of Zn and Cd 1.6 to 3.2 eV too high.", "Energies are from the valence-band top, and states are counted down to −17 eV. A shell may have gaps between its marks, so its centre is a mean and needn't be a level. Weight in a distant band can pull a mark far out, and the centre too.", "The shares of the highest filled and the lowest empty state are means over any states that are degenerate with them. Those within 0.3 eV can differ, since a flatter band nearby can outweigh that state.", "These states are calculated without spin–orbit coupling, which would split Hg 5d."], "caution": "Some of these results are doubtful; see the notes after them.", "values": {"filled_shells": {"Hg 5d": {"electrons_per_atom": 10.0, "centre_eV": -6.29, "lower_mark_eV": -6.8, "upper_mark_eV": -4.6}, "Cd 4d": {"electrons_per_atom": 10.0, "centre_eV": -7.9, "lower_mark_eV": -8.1, "upper_mark_eV": -7.3}, "S 3p": {"electrons_per_atom": 5.1, "centre_eV": -2.43, "lower_mark_eV": -5.9, "upper_mark_eV": -0.8}}, "shares_within_0.3_eV_of_the_valence_band_top_percent": {"S 3p": 85, "Hg 5d": 10, "Cd 4d": 2, "the rest": 2}, "shares_within_0.3_eV_of_the_conduction_band_bottom_percent": {"S 3p": 18, "Hg 5d": 1, "the rest": 81}, "shares_of_the_highest_filled_state_percent": {"S 3p": 86, "Hg 5d": 11, "Cd 4d": 2, "the rest": 1}, "shares_of_the_lowest_empty_state_percent": {"S 3p": 4, "the rest": 96}}, "structure": {"cell": {"a": 4.156, "c": 20.303}, "sites": [["Hg", "3a", 0, 0, 0], ["Cd", "3a", 0, 0, 0.4991], ["S", "3a", 0, 0, 0.1258], ["S", "3a", 0, 0, 0.624]], "relaxed_in": "r²SCAN+rVV10", "starting_structure": "a calculated one from the Alexandria database"}, "ground_state": {"method": "r²SCAN+rVV10", "program": "our DFT code", "energy_above_hull_meV_per_atom": 25, "magnetic_order": "none"}, "notes_on_the_results": {"notes": ["At the conduction-band bottom the band is so light that few k-points lie near it, so the shares within 0.3 eV of it may be off by 10 points.", "The rest of the states lies in shells that aren't named, such as most elements' outer s, or in no orbital, as between the atoms. At the conduction-band bottom it is so large that the named shells are a poor description. Most metals' empty p shells aren't projected on, so their neighbours' counts and shares take in part of that weight.", "The remaining notes are on the crystal's structure and ground state.", "In r²SCAN+rVV10, a gap as narrow as this crystal's is often half the real one, or less."]}, "run_times": {"this_property": ["Our DFT code, r²SCAN+rVV10 single point with density of states (4 atoms, 8×8×8 k-mesh, 16×16×16 k-mesh for the density of states): 14 s on 16 vCPUs (AMD EPYC)."]}}